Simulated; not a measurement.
{"formula": "Li2Sn(OH)6·2H2O", "space_group": "P2_1/c", "property": "refractive index and optical absorption", "method": {"name": "r²SCAN by independent particles, moved to HSE06's gap, without excitons, local fields, phonons or spin–orbit coupling", "program": "dft", "known_error": "In our tests on 54 crystals with direct gaps over 1.2 eV, it missed the refractive index measured below the gap by 3% on average, while Abbe numbers were about a quarter too high, and absorption near the edge was often only half the measured."}, "notes": ["The onsets share the error of HSE06's gap. In our tests on 19 crystals other than halides to which it gave over 6 eV, HSE06 missed the measured gap, mostly an edge of absorption, by 0.65 eV on average, and was usually too narrow.", "The remaining notes are on the crystal's structure and ground state.", "The gap in r²SCAN is typically 20 to 30% too narrow, by our tests."], "structure": {"cell": {"a": 4.942, "b": 6.95, "c": 10.553, "beta": 107.89}, "sites": [["Li", "4e", 0.3853, 0.2224, 0.321], ["Sn", "2a", 0, 0, 0], ["O", "4e", 0.1906, 0.0121, 0.376], ["O", "4e", 0.1952, 0.043, 0.8555], ["O", "4e", 0.2264, 0.7518, 0.0688], ["O", "4e", 0.3182, 0.1652, 0.1322], ["H", "4e", 0.0459, 0.5263, 0.7907], ["H", "4e", 0.0944, 0.6708, 0.0974], ["H", "4e", 0.2104, 0.5944, 0.94], ["H", "4e", 0.3443, 0.2206, 0.5852], ["H", "4e", 0.3525, 0.547, 0.3625]], "relaxed_in": "r²SCAN", "starting_structure": "a calculated one from the Materials Project"}, "values": {"refractive_index_at_long_wavelengths": 1.55, "electronic_permittivity": 2.4, "refractive_index_at_589_nm": 1.56, "refractive_index_at_589_nm_by_polarisation": {"along b": 1.56, "at 29° from a": 1.56, "at 47° from c": 1.57}, "birefringence_at_long_wavelengths": 0.011, "birefringence_at_589_nm": 0.012, "abbe_number": 65, "onset_of_direct_absorption_at_1_per_μm_eV": 6.37, "onset_above_band_gap_eV": 0.27, "onset_of_direct_absorption_at_10_per_μm_eV": 7.0, "direct_absorption_at_589_nm_per_μm": 0, "efficiency_of_an_ideal_solar_cell_0.5_μm_thick_by_direct_absorption_percent": 0.0}, "ground_state": {"method": "r²SCAN", "program": "dft", "energy_above_hull_meV_per_atom": 0, "magnetic_order": "none"}, "notes_on_the_results": {"notes": ["Every transition is moved up by 1.23 eV, which makes the least direct gap 6.11 eV, as in HSE06. That is also its band gap, to within 0.02 eV.", "The transition across r²SCAN's least direct gap, at Γ, is forbidden or nearly so: its Kane energy 2|p|²/m is under 0.01 eV. The first transition at that point whose mean Kane energy is 1 eV or more lies 0.26 eV higher.", "Some polarisation reaches 1 per μm at 6.34 eV, and at 6.61 eV all of them do, a spread of 0.27 eV. The first polarisation lies at 31° from a and the last along b, 90° apart.", "Up to 13 eV, the mean ε₂, smoothed, has peaks of 1.1 at 8.0 eV, 1.7 at 9.6 eV and 2.0 at 12.5 eV."]}, "run_times": {"this_property": ["HSE06 single point with band energies (42 atoms, 16 k-points, bands at 5 k-points): 37 s on 16 vCPUs (AMD EPYC).", "r²SCAN single point with independent-particle optics, 2 runs (42 atoms, 48 k-points): 14 s (1 k-point for the optics, 64 empty bands) and 3.6 min (92 empty bands) on 16 vCPUs (AMD EPYC).", "Together these used 71 vCPU-minutes."]}}